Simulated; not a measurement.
{"formula": "Cs2KBi", "space_group": "P6_3/mmc", "property": "spin–orbit splittings at the band edges", "method": {"name": "r²SCAN with spin–orbit coupling", "program": "dft", "known_error": "In our tests on 11 semiconductors with no atom heavier than tellurium, r²SCAN's split-off energies were typically 5% under the measured ones (in Carrier and Wei, arXiv:cond-mat/0403409), while its gaps are usually too narrow, and its spin splittings have had only one test against measurement (Sakano et al., arXiv:1205.3005)."}, "notes": ["The bands, and so the gap, were made self-consistent with spin–orbit coupling, with no atom moved.", "The crystal has an inversion, which with time reversal keeps every level twofold, so no band's spins are split.", "The remaining notes are on the crystal's structure and ground state.", "The ground state's two gaps alone don't show whether spin–orbit coupling has inverted the bands.", "Without spin–orbit coupling, the gap in r²SCAN+rVV10 of a compound of Pb, Bi or Po can be far wider than the real one, as it is in PbTe and Bi₂Te₃.", "With spin–orbit coupling a gap in r²SCAN+rVV10 is usually too narrow, unless the bands are inverted, so it needn't be nearer the real one than the gap without."], "caution": "Some of these results are doubtful; see the notes after them.", "structure": {"cell": {"a": 6.29, "c": 12.053}, "sites": [["Cs", "4f", "1/3", "2/3", 0.5843], ["K", "2b", 0, 0, 0.25], ["Bi", "2c", "1/3", "2/3", 0.25]], "relaxed_in": "r²SCAN+rVV10", "starting_structure": "a calculated one, made by putting other elements into a structure from the Materials Project or the Crystallography Open Database and relaxing it with the learned potential PET-OMat"}, "values": {"r²SCAN_gap_without_the_coupling_eV": 0.37, "r²SCAN_gap_with_the_coupling_eV": 0.12, "valence_top_at": "Γ", "conduction_bottom_at": "Γ", "valence_spin_splitting_meV": 0, "valence_spin_splitting_coefficient_α_eV_Å": 0, "conduction_spin_splitting_meV": 0, "conduction_spin_splitting_coefficient_α_eV_Å": 0}, "ground_state": {"method": "r²SCAN+rVV10", "program": "dft", "energy_above_hull_meV_per_atom": 11, "magnetic_order": "none"}, "notes_on_the_results": {"notes": ["In so narrow a gap the coupling may have inverted the bands, which this calculation doesn't check.", "Without the coupling, neither edge is a threefold level that lies clear of the other bands, so no split-off energy is given."]}, "run_times": {"this_property": ["r²SCAN single point, 2 runs (8 atoms): 6 s (108 k-points) and 7 s (32 k-points) on 4 vCPUs.", "r²SCAN single point with band energies, 2 runs (8 atoms, 75 k-points): 18 s (bands at 18 k-points) and 22 s (bands at 56 k-points) on 4 vCPUs (Intel Xeon).", "r²SCAN+SOC single point with band energies (8 atoms, 75 k-points, with a search for the band edges over many further k-points): 11 s on 16 vCPUs (Intel Xeon).", "Together these used 6.5 vCPU-minutes."]}}